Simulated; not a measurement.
{"material": "amorphous SiO₂/largely crystalline HfO₂ with an oxide layer of 50% Mo and 50% Zr", "family": "dipole layers between amorphous silica and largely crystalline hafnia", "design": {"dopant": "Zr", "codopant": "Mo", "share": 50}, "added_cations_1e14_per_cm2": {"Mo": 3.63, "Zr": 3.63}, "method": "Learned potentials made this structure. NEP89 quenched the two films, and PET-MAD relaxed them, and then, with every mass set to 25 u, melted the middle of the stack at 5000 K, held it at 3200 K for 4.5 ps, cooled it to 1400 K in 9 ps and then to 100 K, and relaxed it. r²SCAN at 500 eV (PAW, Γ point, dipole correction) then relaxed it for up to 12 steps, towards 0.12 eV/Å. Atoms tagged 0 stayed where the potentials put them, and those tagged 2 moved as one body. The undoped stacks' and crystalline oxides' values were calculated beforehand in the DFT code, with the same PAW files. A threshold shift is the vacuum step of a blank, which is the same stack with a layer of HfO₂, less this stack's.", "check_against_measurements": "This method missed its check: for six elements, differences between mean shifts were 0.32 V off, where 0.25 was allowed and predicting no change gives 0.44. That supports a large change's direction, and not its size. The other quantities are unchecked. No measured shift was compared for Mo. No measured shift was compared for Zr.", "limits": "There is no silicon channel, gate metal or fixed charge, and the layer was put at the interface by hand. The potentials have no explicit long-range electrostatics. PET-MAD's energies favour large dipoles more than r²SCAN's do, so it probably exaggerates differences between layers. The slab's free faces can set its gap. The melt's height is fixed by an assumed volume for each oxide, which the added thickness mostly repeats.", "note": "This is one small glass. Its step scatters from glass to glass by 0.6 to 1.2 V, depending on the layer, so only the mean of many is a prediction. A state's shares are as the DFT code divides it among the atoms, and another division would give other shares.", "zero_of_the_shifts": "The blank only adds HfO₂ to HfO₂, which should shift nothing, yet its vacuum step lies 0.26 ± 0.05 V from that of the stack with no layer, for an unknown cause. So the zero of these shifts is unsure by about that much, and those from the blank were mostly more negative than the measured ones. This layer's mean shift is negative from the blank and positive from the stack with no layer, so the calculation doesn't show which way it moves a threshold.", "threshold_shift_of_all_cells_V": {"mean": -0.153, "standard_error": 0.071, "cells": 123, "mean_from_the_stack_with_no_layer": 0.115}, "r2SCAN": {"vacuum_step_hafnia_less_silica_eV": -1.919, "slab_gap_eV": 3.206, "highest_filled_state_shares": {"Si": 0.0, "O": 0.96, "Hf": 0.01, "Zr": 0.01, "Mo": 0.01}, "lowest_empty_state_shares": {"Si": 0.0, "O": 0.36, "Hf": 0.01, "Zr": 0.05, "Mo": 0.58}, "threshold_shift_V": 0.678, "largest_force_left_eV_per_angstrom": 1.181, "dopants": {"Mo": {"effective_coordination_number": 3.95, "oxygen_bond_angstrom": 1.776, "share_of_its_oxygens_on_Si": 0.12, "share_of_its_oxygens_on_Hf": 0.31}, "Zr": {"effective_coordination_number": 4.93, "oxygen_bond_angstrom": 2.076, "share_of_its_oxygens_on_Si": 0.21, "share_of_its_oxygens_on_Hf": 0.37}}, "Si_O_Si_bridges": 45, "oxygens_on_one_Si": 6, "O_O_bonds": 0}, "structure_from_the_learned_potentials": {"cell_angstrom": [10.5, 10.5, 30.0], "elements": "Si Si O O O O Si Si O Si Si Si O O Si O O O O O Si Si Si O Si Si O O Si Si O Si O O O O O Si Si O O O O O O O O O O O Si O Si O O O Si O O O Si O O O O O O O O Si Si O O O O O Hf Hf Hf O O O Hf O O O O O Hf O Hf O Hf O O O O Hf O O Hf O Hf Hf Hf O O Hf Hf O Hf O O O O O Hf O O O O O Hf Hf Hf O Hf O Hf O O O O O O Hf O O O O O Hf O Hf O O Zr O O O O O O O Zr O O Mo O Mo O O Zr Zr O Mo O O O Mo O O", "tags": "1110111010001000001010101001111100010000111001100100101001011110011001011121111112121222212121211222122211121122221211122121211222111122222211211111111111111111111111111111", "positions_angstrom": [[1.173, 0.616, 11.796], [8.016, 1.105, 9.224], [2.072, 5.826, 9.648], [2.651, 1.291, 7.251], [3.3, 8.933, 11.185], [8.963, 0.618, 10.461], [3.524, 9.634, 12.645], [8.625, 1.405, 6.141], [9.64, 6.952, 11.994], [2.862, 2.906, 7.181], [1.826, 6.92, 8.534], [10.411, 3.842, 6.092], [1.835, 6.373, 12.64], [6.499, 3.457, 7.415], [7.624, 4.631, 7.459], [4.256, 3.054, 6.26], [7.015, 5.874, 6.635], [8.949, 10.359, 5.719], [4.523, 5.722, 12.696], [7.37, 8.236, 5.593], [8.89, 0.026, 11.994], [3.783, 0.12, 7.288], [2.305, 4.25, 9.869], [3.461, 9.398, 6.257], [8.17, 7.602, 11.65], [7.291, 8.768, 8.799], [8.755, 1.414, 7.785], [6.997, 6.718, 12.324], [0.22, 6.087, 12.937], [7.553, 3.849, 10.233], [8.079, 9.106, 12.277], [2.969, 5.175, 12.678], [2.096, 7.242, 5.388], [6.136, 8.044, 7.909], [7.091, 1.838, 5.655], [0.158, 4.552, 12.454], [9.135, 4.276, 7.004], [0.604, 6.722, 5.875], [6.324, 7.329, 6.446], [3.176, 3.6, 8.64], [0.55, 2.084, 11.97], [2.497, 0.409, 12.698], [7.127, 2.38, 9.684], [7.843, 4.937, 9.022], [9.776, 2.42, 5.51], [7.728, 7.882, 10.1], [1.604, 8.376, 9.221], [1.421, 3.504, 6.675], [3.222, 7.095, 7.711], [8.918, 3.526, 11.002], [3.409, 7.758, 6.233], [8.639, 8.682, 7.84], [6.104, 5.394, 12.518], [4.869, 7.239, 5.724], [4.839, 7.562, 16.473], [10.0, 7.893, 5.61], [8.78, 8.806, 6.192], [1.647, 0.267, 10.269], [7.026, 10.352, 9.047], [6.426, 4.403, 11.27], [10.478, 3.439, 11.331], [2.659, 4.317, 14.026], [0.814, 3.614, 9.941], [5.224, 0.85, 7.064], [3.758, 9.966, 8.749], [10.358, 6.161, 14.509], [2.957, 4.186, 11.357], [0.204, 5.249, 5.255], [0.657, 6.54, 7.493], [2.601, 9.511, 9.829], [5.748, 2.313, 6.543], [10.448, 10.166, 12.308], [8.746, 7.829, 19.15], [6.288, 2.525, 21.07], [7.954, 2.55, 24.74], [8.012, 0.909, 12.998], [7.67, 6.106, 19.312], [5.142, 4.285, 20.676], [4.847, 7.716, 20.572], [3.809, 5.767, 20.258], [2.118, 9.523, 17.228], [2.705, 6.055, 24.733], [10.062, 7.856, 20.687], [10.396, 2.553, 24.683], [1.387, 4.306, 19.295], [7.956, 6.049, 24.735], [2.698, 9.554, 24.737], [10.35, 7.806, 22.726], [9.101, 7.802, 24.312], [3.812, 9.539, 20.934], [6.514, 9.55, 23.212], [0.952, 2.479, 21.032], [9.102, 0.799, 24.315], [9.33, 5.06, 18.551], [7.627, 4.297, 22.923], [8.96, 5.974, 20.897], [0.86, 8.1, 19.097], [3.848, 0.801, 24.313], [5.1, 0.8, 22.728], [7.629, 0.798, 22.926], [2.294, 2.43, 19.261], [5.101, 7.799, 22.726], [3.848, 7.803, 24.31], [3.851, 4.302, 24.314], [10.151, 0.764, 20.551], [6.241, 7.724, 19.151], [3.808, 2.756, 20.532], [1.265, 6.055, 23.206], [7.547, 9.47, 19.435], [6.267, 6.059, 21.086], [6.514, 6.049, 23.211], [7.628, 7.801, 22.924], [5.1, 4.3, 22.73], [10.352, 0.801, 22.727], [1.022, 9.622, 21.077], [10.397, 6.054, 24.68], [2.087, 6.303, 19.17], [1.076, 0.768, 19.057], [2.295, 1.787, 15.187], [2.378, 7.806, 22.918], [2.38, 0.804, 22.921], [3.636, 0.744, 19.078], [6.514, 2.547, 23.213], [7.525, 2.59, 18.862], [1.262, 9.555, 23.207], [8.931, 9.607, 21.015], [5.009, 0.822, 20.587], [10.392, 9.555, 24.682], [1.265, 2.554, 23.209], [2.703, 2.554, 24.738], [6.503, 4.321, 19.118], [7.006, 8.359, 14.774], [3.431, 7.879, 19.071], [9.008, 2.601, 20.243], [5.139, 9.55, 24.68], [9.102, 4.299, 24.31], [5.145, 2.55, 24.686], [5.147, 6.054, 24.686], [7.95, 9.55, 24.745], [2.379, 4.303, 22.923], [7.489, 6.404, 16.984], [10.232, 4.351, 20.463], [10.351, 4.3, 22.724], [2.429, 9.621, 19.469], [4.458, 3.989, 15.711], [1.564, 6.16, 17.244], [0.048, 9.489, 17.406], [9.236, 10.473, 18.718], [3.14, 8.746, 13.962], [0.714, 3.899, 16.008], [5.797, 1.988, 14.302], [6.865, 3.129, 16.704], [7.182, 9.241, 17.347], [6.601, 4.731, 13.96], [3.571, 9.078, 15.845], [5.053, 10.194, 15.558], [2.878, 3.125, 17.466], [9.07, 1.658, 15.943], [6.543, 0.861, 19.116], [6.017, 3.453, 15.19], [7.665, 0.631, 15.708], [10.424, 0.441, 15.936], [6.529, 10.386, 14.019], [10.287, 5.902, 16.517], [9.043, 2.875, 14.754], [2.374, 3.385, 15.691], [9.919, 7.882, 16.584], [6.249, 9.567, 21.035], [9.099, 2.407, 17.588], [6.628, 7.868, 16.428], [5.076, 10.073, 12.735], [0.995, 6.201, 20.965]]}, "structure_after_r2SCAN": {"cell_angstrom": [10.5, 10.5, 30.0], "elements": "Si Si O O O O Si Si O Si Si Si O O Si O O O O O Si Si Si O Si Si O O Si Si O Si O O O O O Si Si O O O O O O O O O O O Si O Si O O O Si O O O Si O O O O O O O O Si Si O O O O O Hf Hf Hf O O O Hf O O O O O Hf O Hf O Hf O O O O Hf O O Hf O Hf Hf Hf O O Hf Hf O Hf O O O O O Hf O O O O O Hf Hf Hf O Hf O Hf O O O O O O Hf O O O O O Hf O Hf O O Zr O O O O O O O Zr O O Mo O Mo O O Zr Zr O Mo O O O Mo O O", "tags": "1110111010001000001010101001111100010000111001100100101001011110011001011121111112121222212121211222122211121122221211122121211222111122222211211111111111111111111111111111", "positions_angstrom": [[1.265, 0.673, 11.9], [8.055, 1.094, 9.222], [1.998, 5.787, 9.602], [2.651, 1.291, 7.251], [3.502, 9.039, 11.219], [9.099, 0.68, 10.391], [3.695, 9.702, 12.695], [8.625, 1.405, 6.141], [9.887, 7.043, 11.548], [2.862, 2.906, 7.181], [1.826, 6.92, 8.534], [10.411, 3.842, 6.092], [2.034, 6.725, 12.146], [6.499, 3.457, 7.415], [7.624, 4.631, 7.459], [4.256, 3.054, 6.26], [7.015, 5.874, 6.635], [8.949, 10.359, 5.719], [4.761, 6.206, 12.198], [7.37, 8.236, 5.593], [8.994, 0.065, 11.909], [3.783, 0.12, 7.288], [2.357, 4.251, 9.863], [3.461, 9.398, 6.257], [8.379, 7.64, 11.419], [7.291, 8.768, 8.799], [8.755, 1.414, 7.785], [7.37, 6.743, 12.293], [0.478, 6.367, 12.572], [7.668, 3.86, 10.24], [8.295, 9.137, 11.929], [3.234, 5.632, 12.312], [2.096, 7.242, 5.388], [6.136, 8.044, 7.909], [7.091, 1.838, 5.655], [0.445, 4.758, 12.363], [9.135, 4.276, 7.004], [0.604, 6.722, 5.875], [6.324, 7.329, 6.446], [3.176, 3.6, 8.64], [0.648, 2.158, 12.088], [2.529, 0.339, 12.846], [7.223, 2.389, 9.728], [7.843, 4.937, 9.022], [9.776, 2.42, 5.51], [7.686, 7.755, 9.969], [1.683, 8.357, 9.315], [1.421, 3.504, 6.675], [3.222, 7.095, 7.711], [9.036, 3.636, 11.056], [3.409, 7.758, 6.233], [8.639, 8.682, 7.84], [6.262, 5.605, 12.304], [4.869, 7.239, 5.724], [5.758, 7.393, 16.135], [10.0, 7.893, 5.61], [8.78, 8.806, 6.192], [1.749, 0.288, 10.385], [7.026, 10.352, 9.047], [6.517, 4.448, 11.217], [10.597, 3.507, 11.399], [3.084, 5.118, 13.842], [0.928, 3.52, 9.995], [5.224, 0.85, 7.064], [3.758, 9.966, 8.749], [10.683, 6.767, 14.115], [3.161, 4.346, 11.278], [0.204, 5.249, 5.255], [0.657, 6.54, 7.493], [2.669, 9.526, 9.892], [5.748, 2.313, 6.543], [10.517, 10.256, 12.373], [9.584, 8.559, 18.667], [7.147, 3.211, 20.511], [8.805, 3.26, 24.198], [8.047, 0.928, 12.883], [8.559, 6.825, 18.771], [6.001, 5.018, 20.139], [5.703, 8.403, 19.996], [4.676, 6.506, 19.702], [2.826, 10.143, 16.745], [3.555, 6.764, 24.191], [10.902, 8.538, 20.174], [11.246, 3.263, 24.14], [2.316, 5.003, 18.759], [8.807, 6.758, 24.192], [3.548, 10.264, 24.195], [11.2, 8.515, 22.184], [9.951, 8.512, 23.77], [4.628, 10.148, 20.368], [7.364, 10.26, 22.67], [1.802, 3.159, 20.495], [9.952, 1.509, 23.772], [10.362, 5.915, 18.086], [8.478, 5.006, 22.381], [9.81, 6.658, 20.391], [1.728, 8.68, 18.682], [4.698, 1.511, 23.77], [5.95, 1.51, 22.186], [8.48, 1.507, 22.384], [3.054, 3.046, 18.787], [5.951, 8.509, 22.183], [4.698, 8.512, 23.767], [4.701, 5.012, 23.772], [10.927, 1.452, 20.032], [7.059, 8.374, 18.529], [4.709, 3.515, 19.857], [2.115, 6.764, 22.664], [8.354, 10.173, 18.836], [7.113, 6.815, 20.56], [7.365, 6.758, 22.669], [8.479, 8.511, 22.382], [5.95, 5.01, 22.187], [11.202, 1.511, 22.184], [1.848, 10.33, 20.561], [11.247, 6.764, 24.137], [2.924, 6.964, 18.625], [1.806, 1.357, 18.519], [2.155, 2.638, 14.3], [3.228, 8.515, 22.376], [3.23, 1.514, 22.379], [4.366, 1.418, 18.642], [7.364, 3.257, 22.67], [8.266, 3.208, 18.457], [2.112, 10.264, 22.665], [9.763, 10.325, 20.456], [5.801, 1.483, 20.054], [11.243, 10.264, 24.14], [2.115, 3.263, 22.667], [3.553, 3.264, 24.196], [7.455, 5.05, 18.685], [7.513, 8.862, 14.382], [4.292, 8.566, 18.37], [9.886, 3.33, 19.68], [5.989, 10.26, 24.138], [9.952, 5.008, 23.768], [5.995, 3.26, 24.144], [5.997, 6.764, 24.143], [8.8, 10.26, 24.203], [3.229, 5.013, 22.381], [8.549, 7.089, 16.534], [11.12, 5.081, 19.932], [11.201, 5.009, 22.182], [3.2, 10.25, 18.931], [4.549, 4.573, 15.787], [2.478, 7.066, 16.644], [0.808, 10.504, 16.777], [9.918, 11.36, 18.172], [3.554, 8.669, 13.97], [0.978, 4.753, 15.686], [5.55, 2.296, 14.524], [7.028, 3.684, 16.553], [8.083, 9.824, 16.801], [6.512, 4.931, 13.791], [3.974, 8.606, 15.889], [5.566, 9.885, 15.691], [2.973, 3.186, 16.818], [9.347, 2.384, 15.361], [7.236, 1.491, 18.593], [5.99, 3.872, 15.17], [7.897, 1.434, 15.463], [10.75, 1.21, 15.282], [6.541, 10.87, 14.111], [10.838, 6.803, 16.106], [9.191, 3.483, 14.085], [2.514, 3.992, 15.239], [10.791, 8.781, 16.146], [7.076, 10.223, 20.48], [9.541, 3.285, 16.926], [7.296, 8.4, 16.042], [5.163, 10.387, 12.812], [1.863, 6.844, 20.475]]}, "run_times": ["melt and quench of 2 cells with the learned potential PET-MAD, 64 runs (172 atoms): 2,144 to 6,633 s each on 4 vCPUs (AMD EPYC, Intel Xeon).", "r²SCAN relaxation, 127 runs (172 atoms): 118 to 975 s each on 16 vCPUs (AMD EPYC, Intel Xeon).", "HSE06 single point, 4 runs (172 atoms): 532 to 841 s each on 16 vCPUs (AMD EPYC)."]}